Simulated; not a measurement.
{"formula": "TeO2", "space_group": "P2_12_12_1", "property": "self-trapping of a carrier as a small polaron", "of": {"carrier": "hole"}, "method": {"name": "r²SCAN supercell at one k-point, searched from several distortions in PBEsol, with the carrier's self-interaction avoided by taking its energy from an orbital of the distorted, neutral cell and its forces from a run with a twentieth of it, and corrected for the cell's size", "program": "VASP 6.6.1, with our DFT code for the permittivities, and pydefect 0.10.1 for the correction", "known_error": "In 34 cases in oxides and halides, of which only three were free holes, it agreed with measurement on whether a carrier traps itself."}, "notes": ["The supercell has 48 atoms, and its images lie 9.8 Å apart. In that cell, at one mean-value k-point, away from Γ, VASP relaxed five starting distortions with PBEsol, and then with r²SCAN the two lowest that stayed localised. In r²SCAN, at that k-point, the undistorted cell's highest filled orbital is 71% on O and 29% on Te, counting only what lies within spheres about the atoms. The hole's level is the energy of the highest filled orbital of the distorted, neutral cell.", "The values leave out spin–orbit coupling.", "The remaining notes are on the crystal's structure and ground state.", "The gap in r²SCAN is typically 20 to 30% too narrow, by our tests.", "With spin–orbit coupling a gap in r²SCAN is usually too narrow, so it needn't be nearer the real one than the gap without."], "caution": "Some of these results are doubtful; see the notes after them.", "values": {"trapping_energy_eV": null}, "structure": {"cell": {"a": 4.433, "b": 4.882, "c": 8.785}, "sites": [["Te", "4a", 0.1184, 0.0321, 0.3975], ["O", "4a", 0.1712, 0.2464, 0.2246], ["O", "4a", 0.2252, 0.3572, 0.5397]], "relaxed_in": "r²SCAN", "starting_structure": "a measured one from the Crystallography Open Database"}, "ground_state": {"method": "r²SCAN", "program": "our DFT code", "energy_above_hull_meV_per_atom": 0, "magnetic_order": "none"}, "notes_on_the_results": {"notes": ["The numbers below aren't settled, and the hole may not be trapped at all, since it is spread over many atoms, and bound only by the correction for the cell's size.", "The hole traps itself, and gains 0.35 eV over a free one at the valence-band top. Its level lies 1.03 eV above that edge, and the distortion costs 0.68 eV of that.", "21% of its orbital is on one Te, with 46% in all on four O nearby. The Te's 4 bonds to O, of 1.86 to 2.17 Å, shorten by between 0.03 and 0.10 Å.", "These energies already include pydefect's correction for the cell's small size, mostly for the ions' polarisation beyond it. It lowers the hole's energy by 0.35 eV and deepens its level by 0.65 eV, but those parts depend on the supercell, and only the totals belong to the crystal. The correction uses a high-frequency permittivity of 4.4 to 4.9 by axis, and a static permittivity of 11 to 22 by axis.", "Other starting structures left the hole on a single O (one with 2 Te neighbours), 0.10 eV higher.", "Hopping barrier: not settled, since at a hop's midpoint the carrier spreads too far for this cell to show whether it is still bound."]}, "run_times": {"this_property": ["Our DFT code, r²SCAN single point (12 atoms, 48 k-points): 8 s on 4 vCPUs (AMD EPYC).", "Our DFT code, r²SCAN DFPT Γ-point phonons, permittivity and Born charges with their ground state (12 atoms, 48 k-points, further k-points of its own for the field's response): 21 s on 16 vCPUs (AMD EPYC).", "pydefect, finite-size charge corrections, 8 runs: 2 to 5 s each on 4 vCPUs (AMD EPYC), summing to 25 s."]}}